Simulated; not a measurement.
{"material": "amorphous Sb₅₃Ge₁₄Se₃₃", "nominal_atomic_percent": {"Ge": 14.0, "Sb": 53.0, "Se": 33.0}, "how_its_cells_were_made": "A learned potential (a NEP) cooled 6 melts of about 100 atoms (starting temperature 1200 K) at 0.7 K/ps, under 0.3 GPa, and another, PET-MAD, annealed them. VASP, in r²SCAN+rVV10 without spin, then relaxed each glass's atoms and volume at 0 K. The melts were cooled under a load, which was chosen to bring six trial glasses near their measured densities. So fast a quench leaves more disorder than a real glass has, and the composition may really crystallise or unmix.", "cell": "Number 4 of 6. One cell's values scatter about the glass's.", "atoms_in_the_cell": {"Ge": 14, "Sb": 54, "Se": 34}, "structure": {"method": "A learned potential's quench, last relaxed in r²SCAN+rVV10 by our DFT code.", "cubic_cell_side_angstrom": 14.573, "positions_angstrom": {"Ge": [[3.19, 7.36, 2.75], [11.01, 14.17, 0.1], [14.45, 13.05, 14.27], [2.01, 0.05, 6.29], [13.08, 12.44, 6.81], [8.35, 9.94, 2.92], [6.7, 12.52, 14.01], [0.05, 7.97, 6.43], [8.3, 1.35, 1.29], [1.9, 4.45, 11.76], [7.26, 7.98, 11.61], [8.5, 5.9, 8.0], [8.32, 7.52, 0.29], [11.52, 1.34, 11.71]], "Sb": [[6.72, 4.83, 6.31], [0.54, 11.92, 11.11], [13.55, 5.45, 6.16], [6.43, 11.59, 9.22], [12.56, 9.74, 7.01], [1.41, 4.88, 7.97], [13.58, 1.88, 4.71], [1.75, 6.89, 0.5], [3.68, 13.06, 11.98], [0.72, 10.5, 2.27], [1.17, 4.18, 14.37], [3.5, 11.73, 3.21], [9.97, 10.06, 8.75], [2.19, 7.6, 8.12], [0.71, 12.54, 5.19], [8.44, 8.34, 6.93], [13.3, 7.71, 13.03], [4.21, 1.21, 5.24], [1.16, 2.87, 3.13], [11.77, 9.44, 4.21], [5.98, 13.27, 3.73], [4.74, 3.13, 9.45], [0.12, 5.54, 3.49], [12.61, 5.05, 13.83], [0.82, 8.25, 11.01], [2.28, 11.24, 8.24], [10.5, 4.69, 10.55], [13.48, 13.85, 3.41], [12.17, 5.87, 2.03], [2.23, 2.11, 10.48], [3.45, 1.22, 12.94], [3.08, 8.22, 12.85], [7.6, 5.22, 1.48], [1.58, 8.83, 4.36], [13.89, 8.26, 1.15], [3.89, 10.54, 5.79], [8.76, 5.54, 4.25], [10.97, 7.03, 5.57], [10.9, 13.38, 11.12], [4.62, 5.12, 3.14], [9.64, 3.54, 0.17], [2.96, 3.79, 5.16], [4.09, 5.98, 11.47], [5.7, 4.63, 13.45], [3.91, 3.47, 0.8], [5.68, 0.96, 7.73], [9.71, 2.85, 4.51], [4.54, 7.77, 6.33], [14.48, 5.56, 10.39], [11.15, 9.36, 12.13], [5.96, 2.13, 11.94], [11.67, 1.06, 7.91], [4.77, 9.41, 1.86], [9.16, 0.22, 9.31]], "Se": [[13.08, 13.62, 8.92], [11.23, 3.21, 2.32], [6.59, 8.45, 3.53], [12.33, 1.52, 14.0], [10.52, 4.54, 7.92], [0.3, 1.62, 6.95], [0.82, 14.27, 1.47], [6.2, 11.82, 5.88], [1.01, 11.05, 13.57], [6.28, 0.24, 0.58], [10.03, 14.46, 2.2], [7.47, 2.11, 3.41], [9.39, 7.11, 12.78], [4.29, 12.05, 14.29], [6.07, 8.4, 8.32], [7.88, 5.38, 10.23], [2.92, 13.77, 8.38], [7.7, 2.53, 7.0], [11.38, 13.68, 5.73], [9.64, 10.88, 4.66], [12.77, 2.54, 10.09], [8.63, 12.67, 7.89], [11.04, 7.89, 9.98], [7.45, 11.88, 1.9], [8.18, 10.34, 10.87], [12.28, 12.16, 0.14], [6.08, 13.53, 11.01], [3.8, 10.39, 10.09], [9.91, 8.91, 1.44], [6.57, 8.85, 14.0], [9.42, 2.53, 11.57], [14.5, 14.21, 12.2], [12.96, 10.62, 10.51], [9.25, 13.89, 13.15]]}}, "density": {"method": "The volume that VASP's r²SCAN+rVV10 gave after the learned potential's quench.", "known_error": "It was about 4% under the measured density in 32 chalcogenide glasses and films.", "g_per_cm3": 5.51}, "thermal_conductivity": {"method": "Calculated by the harmonic theory of Allen and Feldman, in r²SCAN+rVV10 without spin, by our plane-wave PAW DFT code. That relaxed the cell's atoms again at its volume, to 0.003 eV/Å, and found its force constants by perturbation theory, at 300 eV and Γ. They were interpolated to 4×4×4 wavevectors. The long-ranged forces of the Born charges are left out in this cell, where the filled and empty levels at that k-point, which may be a defect's, lie within 0.5 eV, and the levels there are smeared by 0.05 eV. A mode's diffusivity sums its couplings to the others by the heat flux, and we gave that sum's delta function a Gaussian's standard deviation of 0.34 meV, which is four spacings of the lower half of the modes. The modes have Bose–Einstein statistics, and the structure is frozen at every temperature. Anharmonicity, the long free paths of sound waves, any electrons' heat and a film's interfaces are left out.", "known_error": "It usually reads low, and it failed its check on changes. For about 35 chalcogenide glasses and films at room temperature, it gave a median of about 0.75 of the measured value, and 0.6 to 1.15 for eight in ten. Most bulk selenides read about 0.7, as did Ge₂Sb₂Te₅, the best-measured film, while one laboratory's films and two Te-rich glasses mostly read high. It followed the changes among bulk Ge–Ga–Se glasses, but among like tellurides it did worse than assuming none. Other temperatures are unchecked, and many such glasses soften or crystallise below 600 K.", "at_300_k_w_per_m_k": 0.155, "along_x_y_and_z_at_300_k_w_per_m_k": [0.151, 0.147, 0.167], "by_temperature_w_per_m_k": {"100 K": 0.143, "150 K": 0.15, "200 K": 0.153, "250 K": 0.155, "300 K": 0.155, "400 K": 0.156, "500 K": 0.157, "600 K": 0.157}}, "run_times": ["r²SCAN+rVV10 relaxation, perturbation theory and Allen–Feldman sums in our DFT code (102 atoms): 1,128 s on 16 vCPUs (AMD EPYC)."]}